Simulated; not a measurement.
{"formula": "AgSc6S4", "space_group": "Cmcm", "property": "relaxed structure and formation energy", "method": {"name": "r²SCAN", "program": "dft", "known_error": "On compounds other than oxides and halides in our tests, it missed measured formation enthalpies by 0.06 eV per atom and volumes by 1.6% on average. Its competing phases and elements may have used any of our builds. Put on one zero, their energies agreed within 0.13 meV per atom in nine of ten, but about one magnetic run in fifty ended in another state."}, "notes": ["A learned potential took the relaxation's first steps, and DFT finished it. No distortion of lower symmetry was looked for, except any that an order of spins or orbitals brings, so the crystal may be unstable against one.", "The hull is built from a list of measured and predicted phases of these elements, in the same method. Most of those were relaxed by a learned potential and then loosely by DFT, which in a few left the potential's cell as it was.", "In our tests the cohesive energies of 22 transition metals missed by 0.4 eV per atom on average, and a compound carries its elements' errors in proportion.", "The states at the Fermi level are averaged over about 0.1 eV.", "A label such as Sc1 counts that element's sites, in the structure's order.", "The formation energy is relative to fcc Ag, hcp Sc (ferromagnetic in r²SCAN, unlike the real metal; the moments lower that metal by about 40 meV per Sc atom) and orthorhombic S₈.", "Our list of phases has no other structure of this formula, so none was compared."], "structure": {"cell": {"a": 3.666, "b": 12.104, "c": 18.889}, "sites": [["Ag", "4c", 0, 0.1641, 0.25], ["Sc", "4a", 0, 0, 0], ["Sc", "4c", 0, 0.8428, 0.25], ["Sc", "8f", 0, 0.274, 0.0864], ["Sc", "8f", 0, 0.454, 0.6621], ["S", "8f", 0, 0.0891, 0.6228], ["S", "8f", 0, 0.3608, 0.5401]], "relaxed_in": "r²SCAN", "before_relaxation": {"source": "a guess, made by putting other elements into another crystal's structure, and relaxing or resizing it with learned potentials", "space_group": "Cmcm", "cell": {"a": 3.661, "b": 12.157, "c": 18.817}, "sites": [["Ag", "4c", 0, 0.1664, 0.25], ["Sc", "4a", 0, 0, 0], ["Sc", "4c", 0, 0.8429, 0.25], ["Sc", "8f", 0, 0.2714, 0.0903], ["Sc", "8f", 0, 0.4533, 0.6635], ["S", "8f", 0, 0.0887, 0.6226], ["S", "8f", 0, 0.3602, 0.5394]]}}, "values": {"formation_energy_eV_per_atom": -1.61, "energy_above_hull_meV_per_atom": 0, "cohesive_energy_eV_per_atom": 5.14, "band_gap_eV": 0.0, "states_at_fermi_level_per_eV_per_atom": 0.54, "unenhanced_sommerfeld_coefficient_mJ_per_K2_per_mol_of_atoms": 1.28, "density_g_per_cm3": 4.01, "volume_Å3_per_atom": 19.05, "magnetic_order": "none", "dimensions_of_bonding": 3, "is_polar": false, "nearest_neighbours_Å": {"Sc–S": 2.54, "Ag–Sc": 2.83}, "neighbours": {"Ag": "8 Sc (2 at 2.83, 4 at 2.86 and 2 at 3.36 Å)", "Sc1": "6 S (2 at 2.56 and 4 at 2.60 Å) and 12 Sc at 3.61 to 3.70 Å [ScS₆ octahedron]", "Sc2": "2 S at 2.54 Å (142° apart), 2 Ag at 2.83 Å and 10 Sc (4 at 3.49, 2 at 3.67 and 4 at 3.69 Å)", "Sc3": "5 S (2 at 2.57 and 3 at 2.61 Å), 1 Ag at 3.36 Å and 12 Sc at 3.59 to 3.79 Å", "Sc4": "3 S (1 at 2.56 and 2 at 2.57 Å), 2 Ag at 2.86 Å and 10 Sc at 3.32 to 3.67 Å", "S1": "6 Sc (1 at 2.54, 1 at 2.56 and 4 at 2.57 Å)", "S2": "6 Sc (1 at 2.56, 2 at 2.60 and 3 at 2.61 Å)"}, "shortest_distances_of_other_pairs_Å": {"Ag–Ag": 3.67}, "lowest_mixture_of_other_formulas": [{"formula": "Sc4AgS2", "space_group": "Cmcm", "share_of_atoms": 0.636, "formation_energy_eV_per_atom": -1.3, "structure_is_from": "Alexandria"}, {"formula": "ScS", "space_group": "P6_3/mmc", "share_of_atoms": 0.364, "formation_energy_eV_per_atom": -2.123, "structure_is_by_analogy": true}], "energy_above_that_mixture_meV_per_atom": -11}, "notes_on_the_results": {"notes": ["Through its 2 to 6 S, each Sc shares edges with 0 to 12 Sc, and corners with 6 to 10 Sc (Sc–S–Sc 86 to 179°). That count leaves out Ag.", "The relaxed crystal is itself among the listed phases, one built by analogy with a form of AuSc₆S₄.", "No lower state came from starting with parallel or opposed spins."]}, "run_times": {"relaxation_and_ground_state": ["The learned potential PET-MAD, first guess at the structure, which DFT may not use (22 atoms): 9 s on 4 vCPUs (AMD EPYC).", "r²SCAN single point, 3 runs (22 atoms): from 20 s (80 k-points, light settings) to 41 s (40 k-points, spin-polarised) on 4 vCPUs (AMD EPYC), summing to 85 s.", "r²SCAN single point, 11 runs: from 17 s (22 atoms, 216 k-points) to 81 s (44 atoms, 48 k-points, spin-polarised, light settings) on 16 vCPUs (AMD EPYC), summing to 4.5 min.", "r²SCAN relaxation (22 atoms, 90 k-points, 6 steps): 31 s on 16 vCPUs (AMD EPYC).", "r²SCAN single point with band energies (22 atoms, 216 k-points, bands at 126 k-points): 29 s on 16 vCPUs (AMD EPYC).", "Together these used 94 vCPU-minutes."]}}